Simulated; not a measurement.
{"formula": "Zr5Mn4In", "space_group": "P4/mmm", "property": "magnetic moments under pressure", "method": {"name": "r²SCAN, from cells of slightly less and more volume with the shape and atoms relaxed, at 0 K", "program": "dft", "known_error": "In our tests of r²SCAN on three strongly magnetic metals, the net moment's fall with pressure was within 12% of the measured one in two of them, but three times too small in YFe₂, and in 29 crystals whose d ln m/d ln V was 1 or more, another meta-GGA found no magnetic order in half, and typically differed by a factor of two in the rest."}, "notes": ["r²SCAN can give V, Cr or Mn moments that are too large, or that the real metal lacks, and may then make it far too soft. In one test, on ten metals in which a third or more of the atoms were of those elements and had at least 1 μB, three bulk moduli were 24 to 43% below the measured ones, and the rest within 18%.", "The remaining notes are on the crystal's structure and ground state.", "r²SCAN can give a metal moments that are too large, or that the real one lacks, and can choose the wrong order.", "r²SCAN's large moments on Mn made several metals' volumes over 5% too large in our tests."], "caution": "The crystal's structure or ground state is in some doubt; see the notes after the results.", "values": {"log_moment_slope_with_log_volume": 0.95, "hydrostatic_bulk_modulus_GPa": 83.9}, "structure": {"cell": {"a": 3.102, "c": 20.471}, "sites": [["Zr", "1a", 0, 0, 0], ["Zr", "2g", 0, 0, 0.1945], ["Zr", "2g", 0, 0, 0.3858], ["Mn", "2h", 0.5, 0.5, 0.0953], ["Mn", "2h", 0.5, 0.5, 0.291], ["In", "1d", 0.5, 0.5, 0.5]], "relaxed_in": "r²SCAN", "starting_structure": "a guess, made by putting other elements into a known structure and scaling its cell"}, "ground_state": {"method": "r²SCAN", "program": "dft", "energy_above_hull_meV_per_atom": 124, "magnetic_order": "antiferromagnetic"}, "notes_on_the_results": {"notes": ["With 2% less and more volume (steps of 0.02 in ln V), and the shape and atoms relaxed, in the same magnetic order, the pressure changes by +1.75 and −1.61 GPa, which is a bulk modulus of 83.9 GPa. Each 1% of volume changes a by 0.34% and c by 0.33%.", "The integral of the spin density's size, which is 1.93 μB per atom, changes by −1.89% when squeezed and by +1.91% when stretched, so d ln m/d ln V is 0.95.", "The remaining notes are on the crystal's structure and ground state.", "The crystal's relaxation moved far from the starting structure."]}, "run_times": {"this_property": ["r²SCAN relaxation in a fixed cell, 5 runs (10 atoms, 484 k-points, spin-polarised): from 45 s (1 step) to 91 s (3 steps) on 16 vCPUs (Intel Xeon), summing to 5.6 min."]}}